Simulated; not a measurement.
{"film": "NiSi", "face": "NiSi(010)", "precursor": "Ni(CO)4", "co_reactants": ["SiH2Cl2"], "about": "A calculated cycle of thermal atomic layer deposition (ALD), in growth on one face of the film itself, so it says nothing of nucleation on another material. Its values are calculated, and use a measurement only where they say so. The precursor and the process may never have been tried, and volatility wasn't calculated. * marks an adsorbed species, (g) a gas and (s) a solid. Formulas show which atoms are joined, and no multiple bonds.", "caveat": "In rev-vdW-DF2's tests of this slab with Cl, CO and an adatom, a finer k-mesh than the energies' moved an energy of adsorption by up to 0.01 eV (0.9%), a wider cell (where the site was the same) by 0.05 eV (3.9%), and more held layers by 0.03 eV (2.3%), where the percentages are of those energies' mean size. Large adsorbates in the wide cell also shift the top atoms sideways, by up to 0.5 Å, which those tests don't cover. ", "series": ["Thermal ALD on NiSi(010) with SiH2Cl2, in which the metal's precursor changes", "Thermal ALD on NiSi(010) from Ni(CO)4, in which the co-reactant changes", "Thermal ALD from Ni(CO)4 and SiH2Cl2, in which the film or its face changes"], "conditions": "Ni(CO)4 at 10 Pa for 2 s, then SiH2Cl2 at 100 Pa for 10 s, each followed by 5 s in vacuum.", "method": {"slab": "The slab was cut from the crystal at rev-vdW-DF2's lattice (a = 5.156, b = 3.364, c = 5.600 Å), and is 6.7 Å thick, with its lowest 40% of atoms held and Ni and Si outermost. In rev-vdW-DF2 its surface energy is 16% above that of the lowest face that was tried, (111), at chemical potentials midway between those of the film's equilibria with its two neighbouring solids.", "dft": "Plane-wave PAW DFT in our DFT code. Each adsorbed fragment and each step was calculated alone on a slab about 11 to 14 Å wide. Learned potentials proposed poses and paths, and rev-vdW-DF2 gave the structures and the adsorbates' harmonic vibrations. r²SCAN+rVV10, optB88-vdW and RPBE are single points on those. optB88-vdW is close kin to rev-vdW-DF2, so their agreement shows little. RPBE has no dispersion, and can leave a molecule unbound on those structures, which acts as a false barrier to its landing, so its kinetics means little for bulky precursors.", "network": "The steps were listed by rule: the loss of each ligand, the scissions of small fragments, chosen transfers of H and of ligands, and the ways to volatile products. A step outside that list may be faster. A metal complex or silane that any of our cycles doses is taken only in the pose in which it lands, even where a step makes it on the face. Some have a form that is lower by 0.2 to about 2 eV, so such a step can be far too slow. No step here joins C* to C2*, which can matter. ", "rates": "Harmonic transition-state theory, on the adsorbates' own modes less a saddle's lowest, with those under 50 cm⁻¹ raised to that, and ideal gases with their full entropy. There's no tunnelling, and equivalent paths count once. Diffusion and a molecule's landing in its adsorbed state are assumed to have no barrier. An atom joins or leaves a solid, with no barrier, as a bare adatom. On a flat face a lone one usually lies well above the solid, so the last ligand may leave more easily at a real step or island. A metal atom can also do so with one of the face's O, as at a kink, and in a further run with one halogen. Either can give etching, which may or may not be real. Where DFT's layers of a compound film's own elements, or of Al or Zn, gather into islands, atoms also pass straight between those and the solids, which can speed etching as well as growth, though a step's values are a lone adatom's. Other atoms first have to leave theirs.", "simulation": "Our own mean-field rate equations, with 15 sites a nm² and nothing fitted to measurements, ran from the clean face for up to 100 cycles. Residues can go on building up for thousands, so even a growth that isn't marked as still changing may later fall, or stop. By-products never return, one with a metal, Si or B but no C or H leaves no faster than its vapour pressure in that functional allows (where it isn't also a reactant, and the calculated solids and 100 Pa of O2 can make it up; RPBE's is often many powers of ten above the others', and can give false etching), and the face keeps its structure. In a cycle, residues stay on top and block the face, and a solid that their chemical potentials favour is only noted. The precursor was also run by itself, on the steps that all its cycles on this face share, and once more with its metal's carbides, nitrides, oxides and phosphides free to grow and one atomic layer of the film within reach. Any carbon of its own can also become graphite, with no barrier, in a third such run, and in no other. In those three its own O, and its N except on a nitride, are crowded as its other fragments are. No other solid has a surface of its own, so the model can miss the growth of an oxide that ends a real window. The cycles ended sooner only where they repeated exactly, or were very slow to integrate. Any others are marked as still changing if their deposit varied by over 5% plus 0.005 atoms a nm² in the last 30, unless they swing. A swing's mean can depend on the time steps. The metal and each calculated compound of the film's two elements can grow, with no barrier to nucleation or to mixing, though a bare metal atom reaches a compound only through its pure solid, and one atomic layer of the earlier film can react in each cycle, or in the whole of a reactant's run by itself. Many windows rest on that depth. Si or B that nothing takes up stays adsorbed, so its dose limits itself by assumption. Bare foreign adatoms that are under 1e-20 a site name no solid, unless the face also holds islands of them, or bare carbon chains.", "crowding": "A fragment's binding weakens as in DFT's layers of it, or of one with the same two or more atoms other than H, and steeply beyond the densest, which a small cell can make too sharp for a large ligand. Any other, and NH3, is raised by the layer's spreading pressure times its van der Waals footprint, and if it's volatile by at most its binding. Any attraction in DFT's layers is left out, unless single atoms gather into islands. A gas with a calculated vapour pressure counts as volatile above 1e-4 Pa, a sharp switch that can itself start or stop the growth. Only this cycle's own layers lend their curves, so another cycle on this face may crowd the same fragment differently. A molecule that may lie on top of the layer takes almost no room, so one that evaporates slowly can pile up past a layer. A metal complex's saddle is raised as its reactants are, and any other by the mean of its two sides. There are no hydrogen bonds between unlike species, so NH3 and H2O are hindered too much. In 5678 of our rev-vdW-DF2 calculations of a fragment or a saddle in a layer of another, made after this rule was chosen, the mean rise was 0.52 eV, and 0.80 eV by this rule, whose mean error was 0.50 eV (77% of the rises' mean size). 40% of those layers were of O, CO, Cl or F, and 75% on pure metals. A full layer can jam, since a step's products need their whole size in it, which can give a false lack of growth. Growth can be very sensitive to those sizes: making one residue 7% smaller cut one cycle's a hundredfold, and giving fragments that differ only in H their own sizes, in place of one, moved some onsets by over 200 K, in several functionals alike. The model also assumes that H crowds only H, that bare metal atoms crowd only each other, that a co-reactant's own O, N, halogen, Si, B, Al or Zn species crowd only each other (but for O beside a halide or oxide precursor), and that all the rest crowd each other. In DFT's layers those groups do crowd each other. The assumption stands in for a real layer's defects and for reactions on top of it, so the groups' amounts can add up to more than a real face holds. One further run has a single group."}, "checks_against_measurements": ["This model missed our pass mark against published processes (70% of each outcome right, and temperatures within 50 K, better than guessing their median and 75% in order). So did an earlier version, whose cases guided its changes. It ran at its own doses, on flat faces, and is fitted to no case, but wasn't built blind to any. Growth counted, self-limited or not, at any temperature that the paper tried, unless one foreign solid stayed favoured. The figures are rev-vdW-DF2's. Its new cases are too few for a pass. Of 6 processes that grew the metal, it grew it in 3, but all of those are just old cases with one more dose. In 6 that grew an oxide or a nitride, it grew no metal, but nothing else either. For 7 precursors, its temperatures of decomposition were a mean 219 K from the published ones (42% of the absolute temperature; +162 K with its sign), or 120 K (23%; +40 K) if their carbon can become graphite, against 85 K for guessing their median. Many of the published ones are only upper bounds, and one is disputed. On the old cases, which are no test of the changes, it grew the metal in 19 of the 24 that did (RPBE in 4, and rev-vdW-DF2 in 2 if every adsorbate crowds every other), and wrongly in 3 of the 11 that didn't. It was off by 78 K (16%; +58 K) in 18 lowest reported temperatures of growth, against 47 K for guessing, and by 267 K (50%; +255 K) in 8 of decomposition, or 126 K (24%; +37 K) with graphite, against 86 K. Temperatures outside 50 to 650 °C count as those ends, and without graphite 9 of the 15 precursors didn't decompose below 650 °C. Most of the processes that grew the metal burn the ligands of Ru, Rh or Ir, and none confirms the model's growth from a chloride, or of a silicide or an aluminide.", "The model also missed our pass mark on published processes for Co, Cu, Ni, Pt, W and four nitrides, with no silicide or aluminide among them. They were listed beforehand, but the model was then changed after runs on closely related cycles, and a few weren't calculated. In rev-vdW-DF2 it grew the metal in 13 of 15 that did (7 if every adsorbate crowds every other, and 4 in RPBE), though two of those were only a Cu precursor's own decomposition. The count stayed at 13 until more of nitrogen's steps were added, which made it 14, but that came after these results had been seen, so the gain is no test. It grew the metal in just 2 of 12 more that had been set aside as poorer tests. It grew a conducting nitride in 2 of 10 that did, and only from 450 °C. Of 28 that gave an oxide, another nitride or nothing, it wrongly grew the conductor in 11 (4 with that crowding), and nothing in 14. With O₂ or O₃ as the only co-reactant, all 12 processes of Co, Cu, Ni and W really gave oxides, but it gave the metal in 7. It was off by a mean 122 K (23% of the absolute temperature; +89 K with its sign) in 11 lowest reported temperatures of growth, most of all on the nitrides, against 79 K for guessing their median. In 11 temperatures of decomposition, many only bounds and none on Cu or Ni, it was off by 264 K (51%; +264 K), or 135 K (26%; +84 K) with graphite, against 66 K. Those figures count as 650 °C the 2 that didn't grow below that, and the 7 that didn't decompose (1 with graphite).", "Against the tabulated enthalpies of 26 whole reactions of 12 precursors (halides, carbonyls and RuO₄), for each molecule of precursor, the mean absolute error was 1.57 eV (47% of the mean size) in rev-vdW-DF2, 1.59 (47%) in r²SCAN+rVV10, 1.94 (57%) in optB88-vdW and 1.76 (52%) in RPBE. Every one was too far uphill in every method, so the methods' spread doesn't show this error. VASP repeated three of them in all but RPBE, and was a further 0.05 to 0.36 eV uphill (2% to 13% of the error). In rev-vdW-DF2, 93 differences between them of over 0.3 eV (5.1 on average) were 15% off, and 95% had the right sign. So rev-vdW-DF2 missed our pass mark (0.5 eV and 15%). For 3 that burn two precursors' ligands, the mean absolute error was 5.53 eV (8.9% of the mean size) in rev-vdW-DF2, 4.46 (7.1%) in r²SCAN+rVV10, 5.67 (9.1%) in optB88-vdW and 4.88 (7.8%) in RPBE. So rev-vdW-DF2 missed our pass mark (the same).", "Against 15 barriers of small molecules on Ru, Rh, Ir and NiAl, derived from measurements (three are those of functionals that match molecular beams, one of them RPBE), the mean absolute error was 0.41 eV (46% of the mean size) in rev-vdW-DF2, 0.50 (55%) in r²SCAN+rVV10, 0.35 (39%) in optB88-vdW and 0.16 (18%) in RPBE. On average rev-vdW-DF2 put the 7 from the gas 0.56 eV (77%) too low, the 5 splittings on the surface 0.29 eV (31%) too low and the 3 recombinations 0.28 eV (22%) too high. In rev-vdW-DF2, 29 differences between them of over 0.2 eV (0.87 on average) were 58% off, and 86% had the right sign. So rev-vdW-DF2 missed our pass mark (0.2 eV and 25%, with differences under 50% off and 85% right in sign). RPBE met it. Trends between faces are barely tested. No measured case had a halogen, a precursor or a large ligand, or was on Mo or a silicide.", "Against 9 binding energies of H, O and small molecules on Ru, Rh and Ir, derived from measurements, the mean absolute error was 0.33 eV (29% of the mean size) in rev-vdW-DF2, 0.49 (43%) in r²SCAN+rVV10, 0.33 (29%) in optB88-vdW and 0.29 (25%) in RPBE. In rev-vdW-DF2, all of them were too strong. RPBE's error is mostly that of NH₃ and two alkanes, which it binds too weakly or not at all. In rev-vdW-DF2, 7 differences between them of over 0.2 eV (0.61 on average) were 25% off, and 100% had the right sign. So rev-vdW-DF2 missed our pass mark (0.2 eV and 25%, with differences under 50% off and 85% right in sign). Trends between faces are barely tested. No measured case had a halogen, a precursor or a large ligand, or was on Mo or a compound."], "this_network": {"fragments": 57, "steps": {"with a saddle": 79, "with no saddle on their lowest proposed path": 3, "with an estimated top": 1, "dropped, since a fragment of theirs falls apart by itself": 1}, "layers": 16}, "how_steps_are_given": "Each functional's list is the reaction energy and the barrier (electronic, in eV), and log10 of the rate constant per second at 200, 300 and 400 °C. All are for the bare face, and count from reactants that lie apart, so crowding changes them. A rate is the constant times each reactant's coverage, and a landing's is for one site at its dose's pressure. The bonds and the prefactor are rev-vdW-DF2's, and the prefactor goes with the electronic barrier at 300 °C. The lists of fastest steps rank only scissions, chosen transfers and desorption, and not additions or most other reverse steps, which may be faster.", "cycle": {"simulation": "rev-vdW-DF2's at 50 °C", "outcome": "self-limited growth, off the film's composition, with solid SiO2 favoured", "its last cycle's balance for each Ni atom, to two figures, without traces but with side reactions, which an endless supply of gas can make huge": "Ni(CO)4(g) + 2 SiH2Cl2(g) → 0.4 Ni2Si(s) + 0.18 NiSi(s) + 1.3 SiHCl3(g) + 0.099 SiH3Cl(g) + 4 CO(g) + 1.2 H2(g)", "route": "One closed route along that cycle's net flows, for one unit of Ni2Si. Others run beside it, so its net reaction needn't be the balance.", "net": {"reaction": "2 Ni(CO)4(g) + 3 SiH2Cl2(g) → Ni2Si(s) + 2 SiHCl3(g) + 8 CO(g) + 2 H2(g)", "electronic energy, and free energy at 200, 300 and 400 °C with each gas at 1 bar, in eV": {"rev-vdW-DF2": [3.8, -0.94, -1.83, -2.71], "r²SCAN+rVV10": [4.06, -0.68, -1.57, -2.46], "optB88-vdW": [3.87, -0.87, -1.76, -2.65], "RPBE": [3.74, -1.0, -1.89, -2.77]}, "agreement": "The functionals agree on the sign at 300 °C, where they differ by up to 0.32 eV, or 18% of its mean size.", "by_other_methods": {"about": "Enthalpy at 298 K, partly from measurement. The gases and the solid's free atoms are in each method, in Gaussians, with rev-vdW-DF2's vibrations. The atoms condense by their elements' measured enthalpies of sublimation (CRC Handbook, 2000), and a compound forms from its elements in rev-vdW-DF2. It has no spin–orbit coupling, whose lowering of a heavy atom would put deposition further downhill. No rate or simulation uses it. Against the tabulated enthalpies of 12 reductions of gaseous halides and oxides by H₂, the mean absolute error was 0.46 eV (20% of the mean size) in ωB97M-V, 0.55 (23%) in ωB97M(2) and 0.35 (15%) in CCSD(T). So ωB97M-V missed our pass mark (0.5 eV and 15%). On the 26 reactions by which the slabs' methods were checked, the mean absolute error was 0.72 eV (21% of the mean size) in ωB97M-V, 0.85 (25%) in ωB97M(2) and 0.32 (9.4%) in CCSD(T). On the 3 that burn ligands, the mean absolute error was 1.68 eV (2.7% of the mean size) in ωB97M-V, 1.68 (2.7%) in ωB97M(2) and 0.32 (2.1%) in CCSD(T) (on the 1 that gave a value). No scored case had Rh or Ir. The double hybrid ωB97M(2) can break down on Ni and Co complexes: it gives 4.0 eV for Ni(CO)4 → Ni + 4 CO, over twice CCSD(T)'s 1.9. No scored case had Co.", "enthalpy_at_25_°C_eV": {"CCSD(T)": 1.72, "ωB97M-V": -0.38, "ωB97M(2)": 6.13}}}, "doses": [{"dose": "Ni(CO)4", "sum": "2 Ni(CO)4(g) + SiCl* → Ni2Si(s) + 8 CO(g) + Cl*", "steps": [{"step": "Ni(CO)4(g) → Ni(CO)4*", "times": "2", "rev-vdW-DF2": [-1.56, 0.0, 3.8, 3.7, 3.7], "r²SCAN+rVV10": [-1.94, 0.0, 3.8, 3.7, 3.7], "optB88-vdW": [-1.48, 0.0, 3.8, 3.7, 3.7], "RPBE": [0.01, 0.01, -2.1, -2.0, -1.8]}, {"step": "Ni(CO)4* → Ni(CO)3* + CO*, with no saddle by assumption", "times": "2", "note": "Many starts of Ni(CO)4* fell apart as they relaxed on the learned potential PET-MAD, so the simulation lets it split and rejoin with no saddle, beside any path that has one. DFT didn't test that."}, {"step": "Ni(CO)3* → Ni(CO)2* + CO*", "times": "2", "rev-vdW-DF2": [-0.35, 0.14, 11.5, 11.8, 12.0], "r²SCAN+rVV10": [-0.36, 0.15, 11.4, 11.7, 11.9], "optB88-vdW": [-0.33, 0.1, 11.9, 12.1, 12.3], "RPBE": [-0.43, 0.11, 11.8, 12.1, 12.2], "bonds_at_the_saddle": "Ni–C 3.15 Å", "log10_prefactor": 13.0}, {"step": "Ni(CO)2* → Ni(CO)* + CO*", "times": "2", "rev-vdW-DF2": [-0.26, 0.04, 12.2, 12.3, 12.3], "r²SCAN+rVV10": [-0.32, 0.01, 12.5, 12.5, 12.5], "optB88-vdW": [-0.27, 0.04, 12.2, 12.3, 12.3], "RPBE": [-0.29, 0.02, 12.4, 12.4, 12.5], "bonds_at_the_saddle": "Ni–C 2.40 Å", "log10_prefactor": 12.6}, {"step": "Ni(CO)* → Ni* + CO*", "times": "2", "note": "Its lowest proposed path had no saddle. Any further barrier is the height of a pose on that path over the lowest one.", "rev-vdW-DF2": [0.46, 0.49, 7.9, 8.9, 9.6], "r²SCAN+rVV10": [0.52, 0.54, 7.4, 8.5, 9.2], "optB88-vdW": [0.45, 0.49, 7.9, 8.9, 9.6], "RPBE": [0.49, 0.49, 7.8, 8.7, 9.4], "log10_prefactor": 13.2}, {"step": "SiCl* → Cl* + Si*", "rev-vdW-DF2": [0.02, 0.48, 7.3, 8.2, 8.8], "r²SCAN+rVV10": [-0.08, 0.54, 6.7, 7.7, 8.4], "optB88-vdW": [0.05, 0.48, 7.3, 8.2, 8.8], "RPBE": [0.63, 5.7, 6.9, 7.7], "bonds_at_the_saddle": "Si–Cl 2.17 Å", "log10_prefactor": 12.4}, {"step": "CO* → CO(g)", "times": "8", "rev-vdW-DF2": [1.24, 1.24, 3.1, 5.3, 6.7], "r²SCAN+rVV10": [1.35, 1.35, 1.9, 4.3, 5.9], "optB88-vdW": [1.2, 1.2, 3.5, 5.5, 7.0], "RPBE": [0.86, 0.86, 7.1, 8.5, 9.5], "log10_prefactor": 16.1}, {"step": "Ni* → Ni(s)", "times": "2"}, {"step": "1/2 Ni(s) + Si* → 1/2 NiSi2(s)", "times": "4"}, {"step": "2/3 NiSi2(s) → 1/3 Ni2Si(s) + Si*", "times": "3"}]}, {"dose": "SiH2Cl2", "sum": "3 SiH2Cl2(g) + Cl* → 2 SiHCl3(g) + 2 H2(g) + SiCl*", "steps": [{"step": "SiH2Cl2(g) → SiH2Cl2*", "times": "3", "rev-vdW-DF2": [0.0, 4.9, 4.9, 4.8], "r²SCAN+rVV10": [-1.8, 0.0, 4.9, 4.9, 4.8], "optB88-vdW": [-1.43, 0.0, 4.9, 4.9, 4.8], "RPBE": [-0.38, 0.0, 4.7, 4.1, 3.8]}, {"step": "SiH2Cl2* → SiH2Cl* + Cl*", "times": "3", "rev-vdW-DF2": [-0.03, 10.8, 11.2, 11.5], "r²SCAN+rVV10": [0.0, 0.22, 10.3, 10.8, 11.1], "optB88-vdW": [-0.05, 0.07, 11.9, 12.1, 12.2], "RPBE": [-0.28, 0.01, 12.5, 12.6, 12.6], "bonds_at_the_saddle": "Si–Cl 3.12 Å", "log10_prefactor": 12.7}, {"step": "SiH2Cl* → SiHCl* + H*", "times": "3", "rev-vdW-DF2": [-0.67, 0.26, 10.9, 11.3, 11.6], "r²SCAN+rVV10": [-0.91, 0.26, 10.9, 11.3, 11.6], "optB88-vdW": [-0.63, 0.29, 10.6, 11.1, 11.4], "RPBE": [-0.68, 0.31, 10.4, 10.9, 11.3], "bonds_at_the_saddle": "Si–H 2.59 Å", "log10_prefactor": 13.6}, {"step": "SiHCl* → SiCl* + H*", "times": "3", "rev-vdW-DF2": [-0.3, 0.27, 10.1, 10.6, 10.9], "r²SCAN+rVV10": [-0.26, 0.41, 8.6, 9.3, 9.9], "optB88-vdW": [-0.29, 0.28, 10.0, 10.5, 10.9], "RPBE": [-0.29, 0.3, 9.8, 10.3, 10.7], "bonds_at_the_saddle": "Si–H 2.17 Å", "log10_prefactor": 13.0}, {"step": "SiCl* + Cl* → SiCl2*", "times": "2", "rev-vdW-DF2": [0.34, 0.75, 4.2, 5.6, 6.6], "r²SCAN+rVV10": [0.32, 0.84, 3.2, 4.8, 5.9], "optB88-vdW": [0.3, 0.71, 4.6, 6.0, 6.9], "RPBE": [0.4, 0.84, 3.3, 4.9, 5.9], "bonds_at_the_saddle": "Si–Cl 2.30 Å", "log10_prefactor": 12.2}, {"step": "SiCl2* + Cl* → SiCl3*", "times": "2", "rev-vdW-DF2": [0.71, 0.81, 3.4, 4.9, 6.0], "r²SCAN+rVV10": [0.87, 0.99, 1.6, 3.4, 4.7], "optB88-vdW": [0.66, 0.83, 3.3, 4.8, 5.9], "RPBE": [0.67, 0.98, 1.7, 3.5, 4.8], "bonds_at_the_saddle": "Si–Cl 2.67 Å", "log10_prefactor": 12.1}, {"step": "SiCl3* + H* → SiHCl3*", "times": "2", "rev-vdW-DF2": [0.49, 0.49, 6.7, 7.6, 8.2], "r²SCAN+rVV10": [0.56, 0.56, 5.9, 6.9, 7.6], "optB88-vdW": [0.56, 0.56, 6.1, 7.1, 7.8], "RPBE": [0.63, 0.63, 5.4, 6.5, 7.3], "bonds_at_the_saddle": "Si–H 1.89 Å", "log10_prefactor": 11.9}, {"step": "SiHCl3* → SiHCl3(g)", "times": "2", "rev-vdW-DF2": [1.02, 1.02, 6.6, 8.4, 9.6], "r²SCAN+rVV10": [1.24, 1.24, 4.2, 6.4, 7.9], "optB88-vdW": [0.98, 0.98, 7.0, 8.7, 9.9], "RPBE": [-0.14, 0.0, 13.0, 13.1, 13.1], "log10_prefactor": 17.3}, {"step": "2 H* → H2*", "times": "2", "rev-vdW-DF2": [0.8, 1.15, 1.7, 3.8, 5.2], "r²SCAN+rVV10": [1.01, 1.35, -0.4, 2.0, 3.7], "optB88-vdW": [0.84, 1.24, 0.8, 3.0, 4.6], "RPBE": [0.77, 1.17, 3.6, 5.1], "bonds_at_the_saddle": "H–H 1.38 Å", "log10_prefactor": 13.9}, {"step": "H2* → H2(g)", "times": "2", "rev-vdW-DF2": [0.1, 0.1, 13.0, 13.1, 13.1], "r²SCAN+rVV10": [0.2, 0.2, 13.0, 13.1, 13.1], "optB88-vdW": [0.05, 0.05, 13.0, 13.1, 13.1], "RPBE": [-0.11, 0.0, 13.0, 13.1, 13.1], "log10_prefactor": 13.9}]}]}, "competing_reactions": {"fastest_steps_of_each_reactant_and_ligand": {"Ni(CO)4*": [{"step": "Ni(CO)4* → Ni(CO)3* + CO*, with no saddle by assumption", "values": "as above"}, {"step": "Ni(CO)4* → Ni(CO)3* + CO*", "rev-vdW-DF2": [-0.8, 0.24, 10.1, 10.6, 10.9], "r²SCAN+rVV10": [-0.78, 0.27, 9.8, 10.3, 10.7], "optB88-vdW": [-0.82, 0.2, 10.5, 10.9, 11.2], "RPBE": [-1.05, 0.18, 10.7, 11.1, 11.3], "bonds_at_the_saddle": "Ni–C 2.12 Å", "log10_prefactor": 12.7}, {"step": "Ni(CO)4* → Ni(CO)4(g)", "rev-vdW-DF2": [1.56, 1.56, 2.1, 4.9, 6.9], "r²SCAN+rVV10": [1.94, 1.94, -2.0, 1.6, 4.1], "optB88-vdW": [1.48, 1.48, 3.0, 5.7, 7.5], "RPBE": [-0.01, 0.0, 13.0, 13.1, 13.1], "log10_prefactor": 18.7}], "SiH2Cl2*": [{"step": "SiH2Cl2* → SiH2Cl* + Cl*", "values": "as above"}, {"step": "SiH2Cl2* → SiHCl2* + H*", "rev-vdW-DF2": [-0.05, 7.4, 8.2, 8.9], "r²SCAN+rVV10": [-0.09, 0.51, 6.9, 7.9, 8.5], "optB88-vdW": [-0.07, 0.43, 7.7, 8.5, 9.1], "RPBE": [-0.05, 0.4, 8.1, 8.8, 9.4], "bonds_at_the_saddle": "Si–H 2.03 Å", "log10_prefactor": 12.4}, {"step": "SiH2Cl2* → SiH2Cl2(g)", "rev-vdW-DF2": [1.3, 4.0, 5.8], "r²SCAN+rVV10": [1.8, 1.8, -1.8, 1.4, 3.6], "optB88-vdW": [1.43, 1.43, 2.0, 4.6, 6.3], "RPBE": [0.38, 0.38, 13.0, 13.1, 13.1], "log10_prefactor": 17.2}], "CO*": [{"step": "CO* → CO(g)", "values": "as above"}, {"step": "CO* → C* + O*", "rev-vdW-DF2": [-0.96, 1.16, 0.0, 2.1, 3.5], "r²SCAN+rVV10": [-1.22, 1.08, 0.9, 2.8, 4.2], "optB88-vdW": [-1.0, 1.17, -0.1, 2.0, 3.4], "RPBE": [-0.62, 1.45, -3.1, -0.5, 1.3], "bonds_at_the_saddle": "C–O 2.09 Å", "log10_prefactor": 12.3}]}, "the_precursor_alone": {"about": "One dose and purge of the precursor on the clean face at 400 °C, in rev-vdW-DF2's simulation.", "gases_given_off_less_taken_up_per_nm2": {"CO(g)": 58000, "Ni(CO)4(g)": -14000}, "left_on_each_nm2": {"Ni*": 7.0}, "one_of_its_routes": "Ni(CO)4(g) → Ni(s) + 4 CO(g)", "steps": [{"step": "Ni(CO)4(g) → Ni(CO)4*", "values": "as above"}, {"step": "Ni(CO)4* → Ni(CO)3* + CO*, with no saddle by assumption", "values": "as above"}, {"step": "Ni(CO)3* → Ni(CO)2* + CO*", "values": "as above"}, {"step": "Ni(CO)2* → Ni(CO)* + CO*", "values": "as above"}, {"step": "Ni(CO)* → Ni* + CO*", "values": "as above"}, {"step": "CO* → CO(g)", "times": "4", "values": "as above"}, {"step": "Ni* → Ni(s)", "values": "as above"}]}, "by_thermodynamics": {"about": "Each reactant's most favourable overall reaction by itself or with the film, whatever its rate, among the calculated solids and this network's gases, by rev-vdW-DF2's free energy at 300 °C.", "Ni(CO)4": {"reaction": "13 NiSi(s) + Ni(CO)4(g) → 7 Ni2Si(s) + 2 SiO2(s) + 4 SiC(s)", "electronic energy, and free energy at 200, 300 and 400 °C with each gas at 1 bar, in eV": {"rev-vdW-DF2": [-12.35, -10.61, -10.28, -9.92], "r²SCAN+rVV10": [-14.28, -12.54, -12.2, -11.85], "optB88-vdW": [-12.99, -11.25, -10.92, -10.56], "RPBE": [-9.43, -7.69, -7.36, -7.01]}, "agreement": "The functionals agree on the sign at 300 °C, where they differ by up to 4.84 eV, or 47% of its mean size."}, "SiH2Cl2": {"reaction": "1/2 NiSi(s) + SiH2Cl2(g) → 1/2 NiSi2(s) + 1/2 SiCl4(g) + H2(g)", "electronic energy, and free energy at 200, 300 and 400 °C with each gas at 1 bar, in eV": {"rev-vdW-DF2": [-0.1, -0.29, -0.32, -0.35], "r²SCAN+rVV10": [-0.14, -0.33, -0.36, -0.39], "optB88-vdW": [-0.02, -0.21, -0.24, -0.28], "RPBE": [0.04, -0.15, -0.18, -0.21]}, "agreement": "The functionals agree on the sign at 300 °C, where they differ by up to 0.18 eV, or 65% of its mean size."}}, "decomposition_in_the_gas": {"method": "Single points in Gaussian bases in our DFT code, on PBE0-D3(BJ) structures, for the single steps that a search with the learned potential OrbMol-v2 found likeliest. Saddles have transition-state theory's rates, and bonds that break without one a ceiling, from rejoining at every collision. The rates are for 10 Pa of the vapour in 100 Pa of N2, and are forward ones alone, so less is lost where the products rejoin. Surfaces, chains and routes of several steps aren't counted, and can be far faster. Against 5 measured rates of silanes' and aluminium alkyls' eliminations at high pressure, the rates were off by a mean factor of 18.1 in ωB97M-V, 19.8 in PBE0-D3(BJ) and 86.0 in r²SCAN-D4. As free-energy barriers, in ωB97M-V, 8 differences between them of over 0.2 eV (0.68 on average) were 29% off, and 100% had the right sign. So ωB97M-V missed our pass mark (tenfold, with differences under 50% off and 85% right in sign). No transition metal's rate was checked, nor the slowing at low pressure. These rates aren't in the simulation.", "Ni(CO)4": {"fastest_at_400_°C": "Ni(CO)4 → Ni(CO)3 + CO", "doubts": ["Some of these results are doubtful; see the notes after them."], "log10 of a ceiling on the calculated channels' forward rate per second at 200, 300 and 400 °C": {"ωB97M-V": [4.4, 5.4, 6.0], "PBE0-D3(BJ)": [3.4, 4.7, 5.5], "r²SCAN-D4": [1.8, 3.6, 4.7], "ωB97M(2)": [0.3, 2.5, 3.9], "CCSD(T)": [2.6, 4.2, 5.1]}, "notes_on_the_results": {"doubts": ["ωB97M-V's energy of Ni(CO)4 → Ni(CO)3 + CO is 29 kJ/mol below CCSD(T)'s 131 (both electronic), so the main value is unsure."]}}, "SiH2Cl2": {"fastest_at_400_°C": "SiH2Cl2 → SiHCl + HCl", "log10 of the calculated channels' forward rate per second at 200, 300 and 400 °C": {"ωB97M-V": [-18.9, -13.3, -9.4], "PBE0-D3(BJ)": [-17.4, -12.1, -8.4], "r²SCAN-D4": [-18.2, -12.7, -8.9], "ωB97M(2)": [-19.7, -14.0, -10.0], "CCSD(T)": [-19.3, -13.6, -9.7]}}}}, "simulated_growth": {"about": "Simulated every 25 °C. Growth is the metal's atoms a nm² in the last cycle, and counts from 0.15. It's unlimited, as in chemical vapour deposition, if it's over 30 or if a dose of the precursor by itself still deposits over a quarter as much after 200 to 1,900 s of it, on the shared steps, which lack any traps or routes that this cycle's add. That deposit may then still be changing, by tenfold or more. What one reactant deposits otherwise is named at about that share, and etching is a net loss of the metal. Such rates assume an endless supply of gas. Self-limited growth needn't be saturated, since the cycle may clear the residues that stop a reactant by itself. A window is where growth is self-limited, the metal's share of the deposit is within 9 at.% of the film's, the precursor doesn't go on depositing with its residues, and no foreign solid is named. One is named only if it's favoured at the end of every dose (in unlimited growth, of the precursor's), among the elements and the incomplete set of compounds, nearly all binary, that were calculated. The face also has to hold over one atom a nm² of each of its foreign elements, even if only in whole ligands, so a solid may be favoured within a window too. Of several, the one that gains most for each of its atoms is named, though another may be more stable. Where the cycles swing, and no solid passes that test in all of them, one that passes it in over half of them is named. All four functionals put every checked deposition from a halide, a carbonyl or RuO4 too far uphill, by about half of its enthalpy's mean size, so a lack of growth, or etching, may be false even where they agree.", "doubt": "At 325 and 450 to 525 °C in RPBE the deposit's ratio of Si to Ni is over an eighth off 1, so some or all of it is another silicide or the metal, though it counts as NiSi. Any metal from the precursor by itself grows at this compound face's rates, though it would soon cover the face, so such growth may be false. The precursor's carbon has no sink in the model's main runs, so any that stays shuts the face, and limits the growth by assumption. A lack of deposition by the precursor alone, or a window's upper end, is therefore no sign that it's stable. In the other limit, if its carbon can also become graphite with no barrier, which may be too easy, the precursor alone first goes on depositing at 50 °C in rev-vdW-DF2. Only bare C atoms and chains become graphite, so any other fragments can jam the face, and delay that by over 100 K. NiCl2 leaves as fast as its vapour pressure in the model allows at 325 to 500 °C in r²SCAN+rVV10. That rate is an upper bound, and the pressure can be several powers of ten off, so any etching, onset or end of growth there is unsure. Near or below the simulated amounts of Ni*, DFT's layers rebuild the face or react, so their saturation is unsure, and a real face may go on reacting.", "rev-vdW-DF2": {"°C": [100, 150, 200, 250, 300, 350, 400], "Ni in a cycle": [42, 150, 520, 1800, 5200, 14000], "Ni from the precursor alone, with no sink for its carbon": [12, 42, 150, 520, 1800, 5300, 14000], "Ni from the precursor alone, if its residues can form solids, and its carbon graphite, with no barrier": [12, 42, 150, 520, 1800, 5300, 14000], "C left in broken ligands by its first dose": [0, 0, 0, 0, 0, 0, 0.013]}, "r²SCAN+rVV10": {"outcomes": {"50 to 100 °C": "self-limited growth, off the film's composition, with solid SiO2 favoured", "125 °C": "unlimited growth, with solid C favoured; a dose converts or removes nearly all of the main solid within reach, so the amounts may depend on that assumed depth", "150 to 425 °C": "unlimited growth, off the film's composition, with solid C favoured", "450 to 650 °C": "unlimited growth, off the film's composition, with solid C favoured; the precursor by itself deposits more if its residues can form Ni3C (which is unstable to its elements at 300 °C, and so stands for an impure film)"}, "°C": [100, 150, 200, 250, 300, 350, 400], "Ni in a cycle": [24, 89, 300, 890, 2600, 6600, 15000], "Si in a cycle": [12], "Ni from the precursor alone, with no sink for its carbon": [5.7, 89, 300, 890, 2600, 6800, 16000], "Ni from the precursor alone, if its residues can form solids, and its carbon graphite, with no barrier": [5.7, 89, 300, 890, 2600, 6800, 17000], "C left in broken ligands by its first dose": [0, 0, 0, 0, 0, 0, 0.027]}, "optB88-vdW": {"outcomes": {"50 °C": "unlimited growth, off the film's composition, with solid SiO2 favoured", "75 °C": "unlimited growth, off the film's composition, with solid C favoured", "100 °C": "unlimited growth, off the film's composition", "125 to 425 °C": "unlimited growth, off the film's composition, with solid C favoured", "450 to 650 °C": "unlimited growth, off the film's composition, with solid C favoured; the precursor by itself deposits more if its residues can form Ni3C (which is unstable to its elements at 300 °C, and so stands for an impure film)"}, "°C": [100, 150, 200, 250, 300, 350, 400], "Ni in a cycle": [15, 52, 200, 730, 2500, 7600, 21000], "Si in a cycle": [4.8], "Ni from the precursor alone, with no sink for its carbon": [15, 52, 200, 730, 2500, 7600, 20000], "Ni from the precursor alone, if its residues can form solids, and its carbon graphite, with no barrier": [15, 52, 200, 730, 2500, 7700, 21000], "C left in broken ligands by its first dose": [0, 0, 0, 0, 0, 0, 0.0096]}, "RPBE": {"°C": [100, 150, 200, 250, 300, 350, 400], "Ni in a cycle": [0.066, 0.1, 0.12, 0.14, 0.16, 0.19], "Si in a cycle": [0.033, 0.052, 0.061, 0.071, 0.086, 0.18], "Ni from the precursor alone, with no sink for its carbon": [0, 0.0083, 0.036, 0.078, 0.14, 0.18], "Ni from the precursor alone, if its residues can form solids, and its carbon graphite, with no barrier": [0, 0.0083, 0.036, 0.078, 0.14, 0.18], "still_changing_in_the_last_cycle": "75 to 125 °C", "C left in broken ligands by its first dose": [0, 0, 0, 0, 0, 0, 0], "at_250_°C_where_the_cycles_give_no_growth": {"left_on_each_nm2": {"SiCl*": 6.0, "Cl*": 0.51}, "most_limiting_step": "Ni(CO)4(g) → Ni(CO)4*, in the dose and purge of Ni(CO)4. Its barrier on the bare face is 0.01 eV. Made ten times faster both ways, it raises the growth a few cycles later from 0.14 to 0.24, the most of 17 tried that pile up no residue. Over the last 20 of 200 more cycles the mean growth is 0.26 with that haste, and 0.14 without."}}}, "one_simulated_cycle": {"about": "Cycle 100 of rev-vdW-DF2's simulation at 50 °C, on each nm². Only the largest amounts are given.", "doses": [{"dose": "Ni(CO)4", "gases_given_off_less_taken_up": {"CO(g)": 95, "Ni(CO)4(g)": -24, "SiHCl3(g)": 0.4, "H2(g)": 0.0059}, "left_after_its_purge": {"HCHO*": 6.8, "H*": 6.6, "Ni*": 6.0, "NiCl*": 2.9, "Cl*": 2.4, "NiCl2*": 0.21}, "change_in_solids": {"Ni2Si(s)": 8.2, "NiSi(s)": -1.7, "Ni3Si2(s)": -0.049}}, {"dose": "SiH2Cl2", "gases_given_off_less_taken_up": {"SiH2Cl2(g)": -47, "SiHCl3(g)": 30, "H2(g)": 28, "SiH3Cl(g)": 2.4, "CO(g)": 0.098}, "left_after_its_purge": {"H*": 7.0, "SiCl*": 6.9, "HCHO*": 6.8, "Cl*": 0.067}, "change_in_solids": {"NiSi(s)": 6.0, "Ni2Si(s)": 1.4}}], "atoms_still_piling_up_in_each_cycle": {"H": 0.0092}}, "simulated_window_up_to_400_°C": {"rev-vdW-DF2": "none", "r²SCAN+rVV10": "none", "optB88-vdW": "none", "RPBE": "none", "agreement": "No functional has one.", "rev-vdW-DF2, if every adsorbate crowds every other": "none", "rev-vdW-DF2, if a metal atom can join or leave the film with one halogen, as at a kink": "none", "self-limited growth, without the window's other conditions": {"rev-vdW-DF2": "50 °C", "r²SCAN+rVV10": "50 to 100 °C", "optB88-vdW": "none", "RPBE": "none"}}}